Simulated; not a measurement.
{"formula": "Sr2Ag4BiSb3", "space_group": "P-4m2", "property": "plasma frequency and Fermi velocity", "method": {"name": "r²SCAN+rVV10", "program": "The DFT code and BoltzTraP2 26.3.1", "known_error": "In our tests on 28 metals, its plasma frequencies missed the measured ones by 13% in the median and were mostly too high, most of all in the magnets Fe and FeSn, at 1.7 and 2.6 times the measured."}, "notes": ["BoltzTraP2 interpolated the bands from 216 irreducible k-points. The sums over the Fermi surface are at 300 K, without spin–orbit coupling. The plasma frequency is Drude's, unscreened. All electrons are taken to have one mean free path λ, which isn't calculated. Correlations that make electrons heavier are left out."], "structure": {"cell": {"a": 4.669, "c": 12.035}, "sites": [["Sr", "2g", 0, 0.5, 0.2319], ["Ag", "1a", 0, 0, 0], ["Ag", "1b", 0.5, 0.5, 0], ["Ag", "2g", 0, 0.5, 0.6443], ["Bi", "1c", 0.5, 0.5, 0.5], ["Sb", "1d", 0, 0, 0.5], ["Sb", "2g", 0, 0.5, 0.8655]], "relaxed_in": "r²SCAN+rVV10", "starting_structure": "a calculated one from the Alexandria database"}, "values": {"plasma_frequency_eV": 4.34, "rms_fermi_velocity_1e5_m_per_s": 9.07, "resistivity_times_mean_free_path_1e-16_ohm_m2": 24.6, "lowest_plasma_frequency_eV": 1.31, "highest_plasma_frequency_eV": 5.24, "resistivity_times_mean_free_path_along_best_axis_1e-16_ohm_m2": 17.2, "resistivity_times_mean_free_path_along_worst_axis_1e-16_ohm_m2": 189}, "ground_state": {"method": "r²SCAN+rVV10", "program": "dft", "energy_above_hull_meV_per_atom": 47, "magnetic_order": "none"}, "notes_on_the_results": {"notes": ["The plasma frequency is 5.24 eV in the ab plane and 1.31 along c, with a root mean square of 4.34. On their own k-mesh, these sums have 0.23 states per eV and atom at the Fermi level.", "The resistivity times λ is 17.2 × 10⁻¹⁶ Ω m² in the ab plane and 189 along c, with a harmonic mean of 24.6."]}, "run_times": {"this_property": ["r²SCAN+rVV10 single point with band energies, 5 runs (10 atoms, 196 k-points): from 11 s (bands at 40 k-points) to 48 s (bands at 320 k-points) on 16 vCPUs (AMD EPYC), summing to 2.6 min.", "BoltzTraP2, band interpolation and Boltzmann transport, 3 runs (10 atoms): from 6 s (6 bands, 92 irreducible k-points) to 7 s (5 bands, 40 irreducible k-points) on 4 vCPUs (AMD EPYC), summing to 19 s.", "Together these used 44 vCPU-minutes."]}}